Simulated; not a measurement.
{"formula": "BaCu6Te6Se", "space_group": "P2", "property": "band gap", "method": {"name": "HSE06, without phonons or spin–orbit coupling, but for the values that name the coupling", "program": "dft", "known_error": "In our tests on 80 compounds of Cu or Ag, HSE06 missed the measured gap by 0.35 eV on average, and was usually too narrow."}, "notes": ["The change that spin–orbit coupling makes to the gap is from HSE06 made self-consistent with it.", "Coordinates of k are in the reciprocal axes of the conventional cell.", "The remaining notes are on the crystal's structure and ground state.", "r²SCAN puts Cu's and Ag's filled d levels too high, so such a compound's gap is typically 0.6 to 1.1 eV too narrow, and can close."], "caution": "Some of these results are doubtful; see the notes after them.", "values": {"band_gap_eV": 0.21, "gap_type": "indirect", "valence_top_at": "zone-boundary point k = (0, 0.5, 0)", "conduction_bottom_at": "zone-boundary point k = (0.5, 0, 0)", "least_direct_gap_eV": 0.28, "least_direct_gap_at": "zone-boundary point k = (0.5, 0, 0)", "band_gap_with_spin_orbit_eV": 0.23, "least_direct_gap_with_spin_orbit_eV": 0.29}, "structure": {"cell": {"a": 6.948, "b": 6.969, "c": 7.043, "beta": 91.28}, "sites": [["Ba", "1a", 0, 0, 0], ["Cu", "2e", 0.2899, 0.309, 0.6973], ["Cu", "2e", 0.2947, 0.6999, 0.7098], ["Cu", "2e", 0.3144, 0.3052, 0.3118], ["Te", "1c", 0.5, 0.206, 0], ["Te", "1c", 0.5, 0.8009, 0], ["Te", "2e", 0.0104, 0.4987, 0.202], ["Te", "2e", 0.2043, 1.001, 0.5064], ["Se", "1d", 0.5, 0.523, 0.5]], "relaxed_in": "r²SCAN", "starting_structure": "a calculated one from the Materials Project"}, "ground_state": {"method": "r²SCAN", "program": "dft", "energy_above_hull_meV_per_atom": 39, "band_gap_eV": 0.0, "band_gap_with_spin_orbit_eV": 0.0, "magnetic_order": "none"}, "notes_on_the_results": {"notes": ["In so narrow a gap the coupling may have inverted the bands, which this calculation doesn't check."]}, "run_times": {"this_property": ["HSE06 single point with band energies, 8 runs (14 atoms): from 37 s (16 k-points, bands at 9 k-points) to 77 s (54 k-points, bands at 11 k-points) on 16 vCPUs, summing to 7.6 min.", "HSE06 single point, 3 runs (14 atoms): from 17 s (16 k-points) to 53 s (54 k-points) on 16 vCPUs (AMD EPYC), summing to 98 s.", "HSE06+SOC single point with band energies, 3 runs (14 atoms, 3×3×3 k-mesh): from 6.5 min (bands at 4 k-points) to 13 min (bands at 7 k-points) on 16 vCPUs (Intel Xeon), summing to 32 min.", "Together these used 11 vCPU-hours."]}}